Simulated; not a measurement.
{"formula": "ZnGa2Te2S2", "space_group": "C2", "property": "orbital make-up of the electronic states", "method": {"name": "r²SCAN+rVV10, with Löwdin's projections of the states", "program": "our DFT code", "known_error": "In our tests on 61 crystals, our DFT code and VASP agreed within 0.05 eV on a centre and 1 point on a share nine times in ten, but another choice of orbitals often changes a share by 10 to 60% of itself, and typically moves a centre by 0.1 eV, or by 0.3 for an early metal's d and 0.7 for a metal's p."}, "notes": ["Our DFT code projects the states on free atoms' orbitals, made orthogonal by Löwdin's method, and our own script averages over energy, so counts and shares are approximate.", "A shell's centre is the mean energy of the middle 80% of its filled states, over all its element's atoms, and its marks are the means around their 10% and 90% points. Its count includes its share of the bonds, so a formally empty shell has one too.", "In our tests against measurement (in arXiv:1505.05245 and arXiv:2007.11150), r²SCAN put the d states of Zn and Cd 1.6 to 3.2 eV too high.", "Energies are from the valence-band top, and states are counted down to −17 eV. A shell may have gaps between its marks, so its centre is a mean and needn't be a level. Weight in a distant band can pull a mark far out, and the centre too.", "The shares of the highest filled and the lowest empty state are means over any states that are degenerate with them. Those within 0.3 eV can differ, since a flatter band nearby can outweigh that state.", "The rest of the states lies in shells that aren't named, such as most elements' outer s, or in no orbital, as between the atoms. At the lowest empty state it is so large that the named shells are a poor description. Most metals' empty p shells aren't projected on, so their neighbours' counts and shares take in part of that weight.", "These states are calculated without spin–orbit coupling, which would split Te 5p.", "The remaining notes are on the crystal's structure and ground state.", "The gap in r²SCAN+rVV10 is typically 20 to 30% too narrow, by our tests."], "values": {"filled_shells": {"Zn 3d": {"electrons_per_atom": 10.0, "centre_eV": -7.05, "lower_mark_eV": -7.3, "upper_mark_eV": -6.6}, "Ga 4s": {"electrons_per_atom": 1.1, "centre_eV": -7.65, "lower_mark_eV": -13.4, "upper_mark_eV": -4.3}, "Ga 4p": {"electrons_per_atom": 1.8, "centre_eV": null, "lower_mark_eV": null, "upper_mark_eV": -1.8}, "Te 5s": {"electrons_per_atom": 1.7, "centre_eV": -10.95, "lower_mark_eV": -11.9, "upper_mark_eV": -5.8}, "Te 5p": {"electrons_per_atom": 4.4, "centre_eV": -2.47, "lower_mark_eV": -5.6, "upper_mark_eV": -0.7}, "S 3p": {"electrons_per_atom": 4.7, "centre_eV": -3.35, "lower_mark_eV": -6.5, "upper_mark_eV": -1.4}}, "shares_within_0.3_eV_of_the_valence_band_top_percent": {"Te 5p": 80, "S 3p": 7, "Ga 4p": 5, "Te 5s": 4, "Ga 4s": 1, "the rest": 3}, "shares_within_0.3_eV_of_the_conduction_band_bottom_percent": {"Ga 4s": 25, "Ga 4p": 14, "Te 5p": 13, "S 3p": 9, "Te 5s": 1, "the rest": 38}, "shares_of_the_highest_filled_state_percent": {"Te 5p": 77, "S 3p": 13, "Ga 4p": 4, "Te 5s": 3, "Zn 3d": 1, "the rest": 2}, "shares_of_the_lowest_empty_state_percent": {"Ga 4s": 26, "Ga 4p": 15, "Te 5p": 13, "S 3p": 5, "the rest": 41}}, "structure": {"cell": {"a": 7.888, "b": 10.886, "c": 5.679, "beta": 133.11}, "sites": [["Zn", "2a", 0, 0, 0], ["Ga", "2a", 0, 0.4956, 0], ["Ga", "2b", 0, 0.723, 0.5], ["Te", "4c", 0.2265, 0.3522, 0.5007], ["S", "4c", 0.2343, 0.6162, 0.9812]], "relaxed_in": "r²SCAN+rVV10", "starting_structure": "a calculated one from the Open Quantum Materials Database"}, "ground_state": {"method": "r²SCAN+rVV10", "program": "our DFT code", "energy_above_hull_meV_per_atom": 50, "magnetic_order": "none"}, "notes_on_the_results": {"notes": ["Part of Ga 4p lies far down, among the s bands, which pull its lower mark down to −12.9 eV, and can pull its centre too, which comes out at −5.76 eV, so neither is given as a value."]}, "run_times": {"this_property": ["Our DFT code, r²SCAN+rVV10 single point with density of states (7 atoms, 5×5×5 k-mesh, 11×11×11 k-mesh for the density of states): 40 s on 16 vCPUs (AMD EPYC)."]}}